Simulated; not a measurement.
{"formula": "VFe2Co", "space_group": "P4/mmm", "property": "magnetocrystalline anisotropy and orbital moments", "method": {"name": "r²SCAN with spin–orbit coupling, in the projected form, by second variation, summed by tetrahedra, without the spins' canting", "program": "dft", "known_error": "On 20 ferromagnetic metals in our tests, given their measured structures and orders, it had the measured easy direction for 16 and the anisotropy constant within a factor of two for 10, but another order can reverse its sign. r²SCAN has no unique form for spins that can tilt. On 60 random magnets with small cells, in the DFT code but with smearing, older PAW data and coarser k-meshes, the spin–orbit part in its multicollinear form, which we trust less, differed from the projected form's by a median of 21%, and had the other sign for 6."}, "notes": ["These values belong to the calculated collinear order, which may well not be the real one, and another order would have others.", "In the calculated order, spins are opposed in all of the Fe–V pairs at 2.50 Å and in all of the Co–V pairs at 2.86 Å. The real crystal's pattern can be another.", "The anisotropy field is 2K/M, the magnetic hardness is √(K/μ₀M²), and the bound on the energy product is for a coercivity as large as that field.", "The anisotropy is for 0 K, and includes the dipolar energy. We haven't tested the orbital moments against measurements.", "The remaining notes are on the crystal's structure and ground state.", "r²SCAN puts the magnetic metals Cr, Fe and Co too low in energy beside many of their compounds, so one that has been made can seem unstable, most of all where that element is among its competing phases.", "r²SCAN can give a metal moments that are too large, or that the real one lacks, and can choose the wrong order."], "caution": "Some of these results are doubtful; see the notes after them.", "structure": {"cell": {"a": 4.049, "c": 2.924}, "sites": [["V", "1a", 0, 0, 0], ["Fe", "2e", 0, 0.5, 0.5], ["Co", "1c", 0.5, 0.5, 0]], "relaxed_in": "r²SCAN", "starting_structure": "a calculated one from the Alexandria database"}, "values": {"anisotropy_constant_MJ_per_m3": 0.12, "anisotropy_energy_meV_per_magnetic_atom": 0.0091, "easy_axis": "c", "direction_is_clear_of_the_k_point_error": true, "anisotropy_field_T": 0.25, "magnetic_hardness_parameter": 0.32, "bound_on_the_energy_product_kJ_per_m3": 194, "spin_magnetisation_T": 1.24, "orbital_moments_μB": {"spins along c": {"V": -0.023, "Fe": 0.055, "Co": 0.064}, "spins along a": {"V": -0.023, "Fe": 0.054, "Co": 0.065}}}, "ground_state": {"method": "r²SCAN", "program": "dft", "energy_above_hull_meV_per_atom": 82, "magnetic_order": "ferrimagnetic"}, "notes_on_the_results": {"notes": ["Spin–orbit coupling is added to the collinear state by second variation. In r²SCAN the spin moments within atomic spheres are V −1.56, Fe 2.71, Co 1.86 μB. The magnetic atoms are taken to be those of V, Fe and Co.", "The easy axis is c. Spins at right angles to it, along a, cost 0.0091 meV per magnetic atom more, so K = 0.121 MJ/m³, to within about 0.037 from the k-points and how they are summed.", "In meV per magnetic atom, the energy along a less that along c is made of −0.0015 from spin–orbit coupling in second variation with smearing, −0.0028 from removing the smearing and +0.0133 from the dipolar fields between the atoms (without a sample's shape). Half the change in each element's spin–orbit energy is V +0.0021, Fe −0.0068, Co +0.0029. That splits what two elements cause together equally between them, and would add up to the first part if second order were exact. The shares leave out what removing the smearing adds, so they are at best a rough guide to which element causes the anisotropy.", "Orbital moments are means over a site's atoms, projected on orthogonalised (Löwdin) atomic orbitals, in second variation, and positive where parallel to the atom's spin.", "The elements' parts nearly cancel, so second variation may be far off a self-consistent result.", "The dipolar part is summed over the spin density of the run without spin–orbit coupling. It leaves out each atom's field on itself, taking an atom to be all the points that lie nearest to it. With touching spheres as the atoms, it would be +0.0134 meV per magnetic atom, in place of +0.0133.", "In its projected form, r²SCAN sees the spin density only along the direction that is being tested, so a tilt of the spins away from that direction has no exchange field. Symmetry lets the spins cant when they lie along some of these directions. The projected form leaves out the energy of that canting, which can exceed the whole anisotropy, and reverse its sign.", "The finest k-mesh has 8,424 points. The directions' energies are summed on it by tetrahedra, which have no smearing but converge more slowly with the k-mesh. The density, the spin and orbital moments and the elements' shares have a Gaussian smearing of 0.1 eV. The PAW data and the cutoff, of 561 eV, are the defaults of the DFT code.", "The remaining notes are on the crystal's structure and ground state.", "The crystal's relaxation moved far from the starting structure."]}, "run_times": {"this_property": ["r²SCAN single point (4 atoms, 1,053 k-points, spin-polarised): 35 s on 4 vCPUs (Intel Xeon).", "NumPy and SciPy, dipolar sum over the spin density: 3 s on 4 vCPUs (Intel Xeon).", "r²SCAN single point with force-theorem magnetic anisotropy, continued from the converged state (4 atoms, 1,053 k-points, 8,424-point k-mesh for the non-self-consistent bands, spin-polarised): 3.0 min on 4 vCPUs (Intel Xeon).", "Together these used 14 vCPU-minutes."]}}